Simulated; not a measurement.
{"formula": "Fe3Ni2Pd", "space_group": "Cmmm", "property": "band gap", "method": {"name": "HSE06, without phonons or spin–orbit coupling", "program": "dft", "known_error": "In our tests HSE06 closed several narrow gaps, of up to 0.3 eV, and an optical one of 0.75 eV. A zero can also be false where the real crystal has a lower symmetry."}, "notes": ["The remaining notes are on the crystal's structure and ground state.", "r²SCAN puts the magnetic metals Cr, Fe and Co too low in energy beside many of their compounds, so one that has been made can seem unstable, most of all where that element is among its competing phases.", "r²SCAN can give a metal moments that are too large, or that the real one lacks, and can choose the wrong order."], "structure": {"cell": {"a": 3.652, "b": 10.821, "c": 3.652}, "sites": [["Fe", "2a", 0, 0, 0], ["Fe", "4i", 0, 0.3276, 0], ["Ni", "4j", 0, 0.1703, 0.5], ["Pd", "2c", 0.5, 0, 0.5]], "relaxed_in": "r²SCAN", "starting_structure": "a calculated one from the Alexandria database"}, "values": {"band_gap_eV": 0.0}, "ground_state": {"method": "r²SCAN", "program": "dft", "energy_above_hull_meV_per_atom": 25, "band_gap_eV": 0.0, "magnetic_order": "ferromagnetic"}, "notes_on_the_results": {"notes": ["Neither spin has a gap at the Fermi level in HSE06."]}, "run_times": {"this_property": ["HSE06 single point with band energies (6 atoms, 192 k-points, bands at 9 k-points, spin-polarised): 42 s on 16 vCPUs (AMD EPYC).", "HSE06 single point (6 atoms, 192 k-points, spin-polarised): 31 s on 16 vCPUs (Intel Xeon).", "Together these used 19 vCPU-minutes."]}}